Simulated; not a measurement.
{"formula": "ZnNiGaO4", "space_group": "C2/c", "property": "altermagnetism and spin splitting", "method": {"name": "r²SCAN+U (U = 2.4 eV on Ni)", "program": "dft", "known_error": "Its classing of a given order agreed with a second analysis for all 137 antiferromagnets in our tests, and r²SCAN overstated the largest splitting by 40% in the one metal that we set against photoemission (Yang et al., arXiv:2405.12575)."}, "notes": ["These values belong to the calculated collinear order, which may well not be the real one, and another order would have others.", "A mean splitting is over a k-mesh with points where symmetry allows no splitting, which in our tests made it typically 5% too low, and can hide most of a small one.", "The remaining notes are on the crystal's structure and ground state.", "In our tests on oxides, the gap in r²SCAN with a U missed measured ones by 0.5 eV on average, and was about as often too wide as too narrow.", "r²SCAN+U can choose the wrong magnetic order, or give one to a crystal that really has none.", "With a U, an order of the d orbitals can distort a crystal far more than it really does."], "caution": "Some of these results are doubtful; see the notes after them.", "structure": {"cell": {"a": 8.136, "b": 8.109, "c": 5.897, "beta": 133.43}, "sites": [["Zn", "4e", 0, 0.38, 0.25], ["Ni", "4c", 0.25, 0.25, 0], ["Ga", "4a", 0, 0, 0], ["O", "8f", 0.0126, 0.2402, 0.9914], ["O", "8f", 0.2262, 0.0154, 0.9675]], "relaxed_in": "r²SCAN+U (U = 2.4 eV on Ni)", "starting_structure": "a calculated one from the Alexandria database"}, "values": {"is_altermagnet": true, "largest_spin_moment_within_a_sphere_μB": 1.01, "wave_type": "d", "mean_splitting_in_the_top_1_eV_of_filled_states_eV": 0.059, "mean_splitting_in_the_bottom_1_eV_of_empty_states_eV": 0.051, "largest_splitting_in_those_filled_states_eV": 0.185, "is_clearly_below_other_sorts_of_order": false, "best_other_order_less_best_altermagnet_meV_per_magnetic_atom": 0.2}, "ground_state": {"method": "r²SCAN+U", "program": "dft", "energy_above_hull_meV_per_atom": 2, "magnetic_order": "antiferromagnetic", "kind_of_order_is_decided_in_this_method": false}, "notes_on_the_results": {"notes": ["In the calculated order, spins are opposed in all of the Ni–Ni pairs at 2.96 Å. The real crystal's pattern can be another.", "It is an altermagnet, of d-wave type. No translation or inversion takes one spin's atoms to the other's, but a twofold rotation does. So the two spins' bands are split, with a sign that changes across two surfaces through Γ. Of the orders that were searched, the best that isn't an altermagnet lies within 1 meV per Ni of it, which is too close to rank. That compares the best order of each sort on the structure and k-points of the search's rougher runs, and so leaves out what each gains by relaxing. An order that alternates from cell to cell is no altermagnet. For each of the 5 distinct ways to double the cell, the one that is most like this order was also run, with no atom moved from this order's own relaxed structure. The lowest of those, which alternates across the (110) planes, lies 5.6 meV per Ni higher. The energy that is given for the best other order counts the lowest of the doubled cells too.", "The splittings leave out spin–orbit coupling, and are between each band and the same band of the other spin at its k-point. The largest splitting found in the top 1 eV of the filled states is 0.18 eV, between −1.12 and −0.93 eV from the valence top, at the zone-boundary point k = (0.5, 0.5, 0). Bands are paired in order of energy, which understates a splitting where they cross. Here k is in the reciprocal axes of the conventional cell.", "Its class and wave type belong to the distorted crystal, and can be others in space group Imma, with which the relaxation began.", "The remaining notes are on the crystal's structure and ground state.", "The crystal's relaxation began in space group Imma with 14 atoms in the primitive cell, and didn't keep that symmetry.", "The magnetic order is undecided, since the lowest states are too close to rank with confidence.", "The gap depends on the order: in r²SCAN+U and on the same k-points, another state, with a net moment of 1.0 μB per formula unit, has a gap that is 0.14 eV narrower.", "Against the structure on which the magnetic orders were first compared, the lowest one's relaxation strains the crystal by up to 3.0% and shifts atoms by up to 0.07 Å."]}, "run_times": {"this_property": ["r²SCAN+U single point, 6 runs (spin-polarised): from 21 s to 40 s (both of those: 28 atoms, 64 k-points) on 16 vCPUs (AMD EPYC), summing to 2.8 min."]}}